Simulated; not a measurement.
{"formula": "CdAlBiTe", "space_group": "R3m", "property": "Pockels effect", "method": {"name": "r²SCAN perturbation theory for χ⁽²⁾, the Raman tensors and the Born charges, and r²SCAN+rVV10 finite displacements for the vibrations at Γ, in a clamped cell at 0 K and at low optical frequency", "program": "The DFT code, with our own scripts for combining those by Veithen, Gonze and Ghosez's formula", "known_error": "The error of these figures isn't known, since our tests against measurement counted no such run."}, "notes": ["Where a cation has a lone pair, as Pb, Bi and Sn can, r²SCAN can greatly overstate the polar distortion, as it did in PbTiO₃ and Sn₂P₂S₆.", "The remaining notes are on the crystal's structure and ground state.", "Without spin–orbit coupling, the gap in r²SCAN+rVV10 of a compound of Pb, Bi or Po can be far wider than the real one, as it is in PbTe and Bi₂Te₃.", "With spin–orbit coupling a gap in r²SCAN+rVV10 is usually too narrow, so it needn't be nearer the real one than the gap without."], "caution": "Some of these results are doubtful; see the notes after them.", "structure": {"cell": {"a": 4.522, "c": 22.387}, "sites": [["Cd", "3a", 0, 0, 0], ["Al", "3a", 0, 0, 0.4989], ["Bi", "3a", 0, 0, 0.1271], ["Te", "3a", 0, 0, 0.6175]], "relaxed_in": "r²SCAN+rVV10", "starting_structure": "a calculated one, made by putting other elements into a structure from the Materials Project or the Crystallography Open Database and relaxing it with the learned potential PET-OMat"}, "values": {"largest_r_pm_per_V": null, "largest_n3r_pm_per_V": null, "largest_n3r_over_the_permittivity_along_the_field_pm_per_V": null}, "ground_state": {"method": "r²SCAN+rVV10", "program": "dft", "energy_above_hull_meV_per_atom": 13, "magnetic_order": "none"}, "notes_on_the_results": {"notes": ["This run failed a check, so its figures are only in these notes, as calculated, and aren't given as values. In r²SCAN+rVV10 the least direct gap is only 0.44 eV, which is too small for us to rely on a response of third order.", "The electrons' response keeps r²SCAN's own gap, which is about 0.5 eV on its k-mesh, though a mesh can miss the band edges. The cell is clamped, as above its acoustic resonances, so the part that a piezoelectric strain adds is left out.", "r in pm/V, with its electrons' and its ions' parts in brackets, and x along a and z along c: r₃₃ = −3.95 (−4.89, +0.94), r₅₁ = +3.06 (+3.44, −0.38), r₁₃ = +2.83 (+3.17, −0.34), r₂₂ = +2.11 (+3.74, −1.63), and symmetry gives the rest.", "The largest coefficient for any polarisation of the light and direction of the field is 4.39 pm/V, for light polarised at θ = 63° from z and φ = −30° from x, and a field at θ = 71° from z and φ = −30° from x. The clamped permittivity along that field is 13.9.", "Of that coefficient, taken as positive, the electrons give +5.93 pm/V and the ions −1.55. The ions' largest part comes from the vibration at 282 cm⁻¹ (−1.92 pm/V, with its kinetic energy 89% on Al and 11% on Bi).", "The electrons' refractive index n at low frequency is 3.428 for light polarised across c and 3.290 along it. A field E changes the refractive index n by −n³rE/2.", "The product n³r reaches 173 pm/V, for about the same light and field as r.", "The ratio of n³r to the clamped permittivity along the field reaches 12.4 pm/V, for about the same light and field as r.", "Spin–orbit coupling, which this response leaves out, closes the crystal's calculated gap, and if it closes the real one these values don't hold."]}, "run_times": {"this_property": ["r²SCAN DFPT Raman tensors and χ⁽²⁾ with their ground state (4 atoms, 5×5×5 k-mesh, 12×12×12 k-mesh for the field's response in a reduced basis): 8.9 min on 16 vCPUs (AMD EPYC).", "r²SCAN+rVV10 finite-difference Γ-point phonons with their ground state (4 atoms, 256 k-points): 50 s on 16 vCPUs (AMD EPYC).", "r²SCAN DFPT permittivity and Born charges with their ground state (4 atoms, 256 k-points, 2,592-point k-mesh for the field's response in a reduced basis): 5.3 min on 16 vCPUs (AMD EPYC).", "Together these used 4.0 vCPU-hours."]}}